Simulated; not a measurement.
{"formula": "YRhSi", "space_group": "Pnma", "property": "Raman spectrum", "method": {"name": "harmonic modes at Γ, from force constants by perturbation theory in r²SCAN", "program": "The DFT code, with our own scripts for the modes and their symmetries", "known_error": "In our tests on 8 metals, half of 23 measured Raman lines were met within 2.1%, but three were 13 to 15% off."}, "notes": ["Only a few kinds of bond are examined in naming a mode's motion, so it may also stretch others.", "The lines' areas aren't calculated.", "The k-points can move a metal's low modes far: in our tests a denser mesh raised one by half in one metal, and made a large imaginary one real in another."], "caution": "Some of these results are doubtful; see the notes after them.", "structure": {"cell": {"a": 6.894, "b": 4.228, "c": 7.402}, "sites": [["Y", "4c", -0.0002, 0.25, 0.1907], ["Rh", "4c", 0.3477, 0.25, 0.9317], ["Si", "4c", 0.2026, 0.25, 0.6027]], "relaxed_in": "r²SCAN", "starting_structure": "a calculated one from the Materials Project"}, "values": {"lines_allowed_by_symmetry": 18, "strongest_line_cm-1": null, "strongest_line_percent_of_area": null, "strongest_line_efficiency_1e-9_per_cm_per_sr": null, "total_efficiency_1e-9_per_cm_per_sr": null, "lines": [{"frequency_cm-1": 113, "symmetry": "B3g", "kinetic_energy_and_motion": "Rh 85%"}, {"frequency_cm-1": 116, "symmetry": "Ag", "kinetic_energy_and_motion": "Rh 88%"}, {"frequency_cm-1": 118, "symmetry": "B2g", "kinetic_energy_and_motion": "Rh 85%"}, {"frequency_cm-1": 122, "symmetry": "Ag", "kinetic_energy_and_motion": "Y 84%"}, {"frequency_cm-1": 126, "symmetry": "B1g", "kinetic_energy_and_motion": "Rh 91%"}, {"frequency_cm-1": 137, "symmetry": "B1g", "kinetic_energy_and_motion": "Y 81%"}, {"frequency_cm-1": 139, "symmetry": "B2g", "kinetic_energy_and_motion": "Y 53%, Rh 39%"}, {"frequency_cm-1": 143, "symmetry": "Ag", "kinetic_energy_and_motion": "Rh 78%, Y 22%"}, {"frequency_cm-1": 155, "symmetry": "Ag", "kinetic_energy_and_motion": "Y 75%"}, {"frequency_cm-1": 164, "symmetry": "B2g", "kinetic_energy_and_motion": "Rh 69%, Y 27%"}, {"frequency_cm-1": 168, "symmetry": "B3g", "kinetic_energy_and_motion": "Y 89%"}, {"frequency_cm-1": 185, "symmetry": "B2g", "kinetic_energy_and_motion": "Y 94%"}, {"frequency_cm-1": 248, "symmetry": "Ag", "kinetic_energy_and_motion": "Si 88%; stretches Rh–Si"}, {"frequency_cm-1": 295, "symmetry": "B2g", "kinetic_energy_and_motion": "Si 87%; stretches Rh–Si"}, {"frequency_cm-1": 321, "symmetry": "B3g", "kinetic_energy_and_motion": "Si 95%; stretches Rh–Si"}, {"frequency_cm-1": 326, "symmetry": "Ag", "kinetic_energy_and_motion": "Si 91%; stretches Rh–Si"}, {"frequency_cm-1": 331, "symmetry": "B2g", "kinetic_energy_and_motion": "Si 96%; stretches Rh–Si"}, {"frequency_cm-1": 335, "symmetry": "B1g", "kinetic_energy_and_motion": "Si 88%; stretches Rh–Si"}], "optical_modes_by_where_symmetry_allows_them": {"Raman": "6Ag + 3B1g + 6B2g + 3B3g", "infrared": "5B1u + 2B2u + 5B3u", "neither Raman nor infrared": "3Au"}}, "ground_state": {"method": "r²SCAN", "program": "dft", "energy_above_hull_meV_per_atom": 0, "magnetic_order": "none"}, "notes_on_the_results": {"notes": ["In r²SCAN the crystal has no gap, so any laser would be in resonance.", "A separate calculation of its harmonic spectrum, by frozen waves, found no imaginary mode at its own wavevectors."]}, "run_times": {"this_property": ["r²SCAN DFPT Γ-point phonons with their ground state (12 atoms, 400 k-points): 13 min on 16 vCPUs (AMD EPYC)."]}}